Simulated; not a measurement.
{"molecule": "Mo(allyl)(CO)2", "what": "The cross section and rate for the ionisation of (allyl)dicarbonylmolybdenum by electrons, with its polarisability, in the gas", "formula": "C5H5MoO2", "ligands": {"allyl": "allyl", "CO": "carbonyl"}, "about": "Each species is calculated as one molecule in vacuum, in its lowest form found. Molecules are chosen to fill series, and some have never been made.", "series": ["The ions of M(allyl)(CO)2, in the gas", "The ions of Mo(CO)2X, in the gas", "The ions of Mo(allyl)(CO)ₙ, in the gas"], "method": {"structure": "The lowest form found of the neutral, a doublet, from starts that the learned potential OrbMol-v2 proposed. It was relaxed in ωB97X-D3(BJ), in PySCF.", "cross_section": "The binary-encounter-Bethe (BEB) model of Kim and Rudd (Phys. Rev. A 50, 3954), a formula with no fitted constant, on the binding and kinetic energies of Hartree–Fock orbitals from PySCF 2.15.1. Those are in def2-TZVP. The level with the largest share (87%) of the orbital that ωB97X-D3(BJ)'s ion lacks is moved to ωB97M-V's vertical ionisation energy, as is any that lies above that, and the others keep Hartree–Fock's energies, which are often too deep. The rates depend strongly on those levels, so they're rougher than the peak. It's the total over all the ions that a collision gives, but leaves out excitation followed by autoionisation. Orbitals of like energies are listed together. Atoms beyond Ne have that basis uncontracted, and SBKJC core potentials, after Huo and Kim (Chem. Phys. Lett. 319, 576). Ionisation from those cores is left out.", "on_G₀W₀'s_levels": "The same sum, on ωB97X-D3(BJ)'s orbitals in that basis, with their binding energies from PySCF's G₀W₀ (density-fitted, by analytic continuation), and with no level moved. Each estimates a band of the photoelectron spectrum, without spin–orbit coupling, though beyond about 20 eV a real band often breaks up into satellites. Levels that DFT puts deeper than 40 eV only keep DFT's energies, and are marked so. A level's make-up is Löwdin's, in the free atoms' orbitals. Each spin has levels of its own, which only roughly stand for the ion's multiplets.", "dipole_and_polarisability": "ωB97M-V without its VV10 term, in PySCF, with all electrons in x2c-TZVPPall and diffuse functions. The polarisability is the electronic part alone, from the dipole in small static fields."}, "checks_against_measurements": ["On 1 measured peak cross section of a transition metal's compound, BEB on Hartree–Fock's levels is off by 0.30 Å² (2.0%), but that is too few to judge. BEB on G₀W₀'s levels is off by 9.7%.", "The rates, and the cross sections away from the peak, aren't checked.", "On 23 measured first photoelectron bands of transition metals' compounds (mostly closed shells), G₀W₀ is off by a mean of 0.25 eV (2.6%) and at most 0.7 eV, which passes the limit of 5% that was set beforehand. Their deeper levels aren't checked.", "On 16 measured polarisabilities (of hydrides, halides, three metallocenes and OsO4), ωB97M-V is off by a mean of 0.31 Å³ (3.6%), which passes the limit of 6% that was set beforehand, as do its trends. It had no case like this one, so this counts as unchecked."], "doubts": ["Some of these results are doubtful; see the notes after them."], "vertical_ionisation_energy_eV": {"ωB97M-V": 7.18, "PBE0-D3(BJ)": 7.27, "r²SCAN-D4": 7.31, "B2GP-PLYP-D3(BJ)": 7.4, "CCSD(T)": 7.33}, "Hartree–Fock_orbitals_[binding_eV,kinetic_eV,electrons]": [[7.6, 43.8, 1, "moved to the ionisation energy"], [8.1, 44.7, 1], [8.4, 43.0, 1], [8.9, 47.0, 1], [9.1, 49.1, 1], [9.5, 33.9, 1], [10.0, 36.2, 1], [12.0, 32.2, 2], [14.4, 32.6, 2], [14.8, 29.3, 2], [15.8, 49.9, 3], [15.9, 42.1, 1], [16.1, 46.7, 2], [16.3, 39.1, 1], [16.5, 49.5, 2], [17.2, 49.5, 5], [18.1, 29.0, 2], [20.6, 65.2, 2], [21.0, 35.6, 2], [21.6, 66.1, 2], [25.0, 37.6, 2], [29.5, 39.7, 2], [39.2, 76.3, 2], [40.5, 77.2, 2], [48.9, 49.3, 3], [50.7, 49.1, 3], [80.9, 32.6, 2], [307.1, 436.0, 10], [561.0, 794.4, 4]], "BEB_cross_section_Å²": {"8 eV": 0.0951, "10 eV": 0.794, "12 eV": 1.88, "15 eV": 3.55, "20 eV": 6.92, "30 eV": 12.4, "50 eV": 17.0, "70 eV": 18.1, "100 eV": 17.9, "200 eV": 14.5, "500 eV": 8.72, "1000 eV": 5.34}, "its_peak": {"eV": 78, "Å²": 18.2}, "BEB_rate_coefficient_for_Maxwellian_electrons_m³_per_s": {"kT = 2 eV": {"value": 9.8e-16, "with_the_methods'_highest_and_lowest_ionisation_energies": [9.3e-16, 9.8e-16]}, "kT = 3 eV": {"value": 5.7e-15, "with_the_methods'_highest_and_lowest_ionisation_energies": [5.5e-15, 5.7e-15]}, "kT = 5 eV": {"value": 2.9e-14, "with_the_methods'_highest_and_lowest_ionisation_energies": [2.8e-14, 2.9e-14]}, "kT = 10 eV": {"value": 1.3e-13, "with_the_methods'_highest_and_lowest_ionisation_energies": [1.3e-13, 1.3e-13]}}, "on_G₀W₀'s_levels": {"G₀W₀_levels_[binding_eV,kinetic_eV,electrons,make-up]": [[7.3, 46.8, 2, "64% Mo 4d"], [7.6, 48.3, 2, "70% Mo 4d"], [7.9, 47.4, 1, "68% Mo 4d"], [9.2, 36.1, 1, "64% C 2p, 30% Mo 4d"], [9.5, 36.9, 1, "61% C 2p, 31% Mo 4d"], [11.2, 34.0, 2, "76% C 2p"], [13.3, 33.9, 2, "65% C 2p, 30% H 1s"], [13.6, 32.3, 2, "56% C 2p, 30% H 1s"], [14.0, 50.9, 4, "44% O 2p, 31% C 2p"], [14.2, 51.3, 2, "55% O 2p, 31% C 2p"], [14.7, 37.5, 2, "55% C 2p"], [14.9, 48.6, 2, "42% O 2p, 35% C 2p"], [15.0, 47.7, 1, "33% C 2p, 27% O 2p"], [15.3, 51.0, 3, "60% O 2p, 32% C 2p"], [16.4, 29.0, 2, "60% C 2p, 26% H 1s"], [17.5, 66.5, 2, "45% O 2p, 23% C 2s"], [18.3, 64.1, 2, "44% O 2p, 22% C 2s"], [18.8, 35.5, 2, "34% C 2p, 28% H 1s"], [21.7, 38.6, 2, "48% C 2s, 24% H 1s"], [25.2, 40.5, 2, "65% C 2s"], [32.8, 77.5, 2, "58% O 2s"], [34.0, 78.4, 2, "58% O 2s"], [44.4, 49.5, 5, "97% Mo 4p", "DFT's"], [45.0, 49.3, 1, "96% Mo 4p", "DFT's"], [71.4, 32.9, 2, "94% Mo 4s", "DFT's"], [280.8, 435.5, 10, "99% C 1s", "DFT's"], [524.2, 793.7, 4, "100% O 1s", "DFT's"]], "BEB_cross_section_Å²": {"8 eV": 0.249, "10 eV": 1.37, "12 eV": 2.66, "15 eV": 4.77, "20 eV": 9.2, "30 eV": 15.4, "50 eV": 20.3, "70 eV": 21.4, "100 eV": 20.9, "200 eV": 16.8, "500 eV": 9.97, "1000 eV": 6.07}, "its_peak": {"eV": 74, "Å²": 21.5}, "BEB_rate_coefficient_for_Maxwellian_electrons_m³_per_s": {"kT = 2 eV": 1.5e-15, "kT = 3 eV": 8.1e-15, "kT = 5 eV": 3.9e-14, "kT = 10 eV": 1.7e-13}, "agreement": "Its first level, at 7.19 eV, is within 1% of ωB97M-V's vertical ionisation energy. Its peak is 18% above that on Hartree–Fock's levels, and its rate at kT = 3 eV is 42% above theirs."}, "in_ωB97M-V": {"dipole_moment_D": 3.77, "mean_polarisability_Å³": 16.8}, "atoms_in_ωB97X-D3(BJ)_Å": "Mo 0.000 0.000 0.000; C 1.934 0.407 -0.977; C 1.335 -0.716 -1.621; C 0.052 -0.539 -2.189; H 2.882 0.260 -0.453; H 1.831 1.394 -1.454; H 1.765 -1.716 -1.513; H -0.483 -1.396 -2.609; H -0.185 0.434 -2.650; C 0.764 1.219 1.401; O 1.330 1.920 2.113; C 0.627 -1.503 0.970; O 1.067 -2.440 1.497", "notes_on_the_results": {"doubts": ["The quartet of Mo(allyl)(CO)2 lies too close to its doublet to be sure of its spin."]}, "run_times": ["ωB97X-D3(BJ) relaxations of a neutral species, with its vibrations, and its single points in four functionals and with spin–orbit coupling, and its ions at that structure, its Hartree–Fock orbitals and its dipole in small fields, in PySCF (13 atoms): 1,951 s on 8 vCPUs (AMD EPYC).", "ωB97X-D3(BJ) single points of a neutral and its cation, with the neutral's Hartree–Fock orbitals and G0W0 levels, in PySCF (13 atoms): 100 s on 8 vCPUs (AMD EPYC)."]}